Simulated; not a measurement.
{"formula": "Cd2OSe", "space_group": "I-42d", "property": "point defect", "of": {"defect": "Se on Cd's site"}, "method": {"name": "r²SCAN supercell at one k-point, searched from several starting structures in PBEsol, relaxed in VASP, given its energies by single points in our DFT code, corrected for its size, and set against HSE06's band edges", "program": "VASP 6.6.1 for the supercells' structures, with our DFT code for their energies, our DFT code for the band edges and the permittivity, and pydefect 0.10.1 for the correction", "known_error": "This sort of defect wasn't checked systematically, but donors' levels deeper than 0.1 eV were 0.4 eV from measured ones on average, and anion vacancies' 0.6 eV; formation energies were 0.5 eV off for Schottky and Frenkel pairs, nearly all in halides, and a like calculation of neutral oxygen vacancies was 0.8 eV off. All those tests but the oxygen vacancies' had VASP's energies for the supercells, and not our DFT code's. The cells weren't relaxed again in our DFT code, which would usually change the energies only slightly. A capture's relaxation and emission peak are more sensitive to that."}, "notes": ["Charges from +4 to 0 were calculated, in a supercell of 48 atoms whose images lie 10.4 Å apart. There, at one mean-value k-point, away from Γ, VASP relaxed 18 defect structures with PBEsol, and then, with r²SCAN, the best at each charge that the defect held. A relaxation stops, often at its first step in the second functional, once it is predicted to gain under 4 meV more in the first or 8 meV in the second, and that gain is counted. One that runs out of steps may have up to 50 meV left. The size correction (after Kumagai and Oba) uses a static permittivity of 12.2 to 12.7 by axis, from our DFT code's perturbation theory with r²SCAN. That functional gives this crystal a direct gap of only 0.29 eV, so the permittivity is a rough one, from a coarse k-mesh that avoids the points of high symmetry.", "Only the nearest neighbours are listed, so longer bonds may be left out.", "The remaining notes are on the crystal's structure and ground state.", "The gap of an oxide of Zn, Cd, In or tetravalent Sn in r²SCAN is often half the real one."], "caution": "Some of these results are doubtful; see the notes after them.", "structure": {"cell": {"a": 5.609, "c": 10.962}, "sites": [["Cd", "8d", 0.1815, 0.25, 0.125], ["O", "4a", 0, 0, 0], ["Se", "4b", 0, 0, 0.5]], "relaxed_in": "r²SCAN", "starting_structure": "a calculated one from the Alexandria database"}, "values": {"host_band_gap_eV": 0.84, "stable_charges": [2, 1, 0], "further_charges_may_be_stable": true, "transition_levels": [{"charges": "+2/+1", "above_valence_band_eV": 0.46, "below_conduction_band_eV": 0.38, "kind": "electron localised at the defect"}, {"charges": "+1/0", "above_valence_band_eV": null, "below_conduction_band_eV": null}], "formation_energy_with_fermi_level_at_valence_band_top_eV": {"+2": 0.76, "+1": 1.22, "0": null}, "formation_energy_with_fermi_level_in_mid_gap_eV": 1.59, "growth_for_these_energies": {"favours_the_defect": "most", "chemical_potentials_from_elements_at_0_K_eV": {"Se": -0.37, "Cd": -1.16}, "in_equilibrium_with": ["the phases into which the crystal would decompose, in its place", "solid CdO from the Materials Project", "solid CdSe from the Materials Project", "solid CdSeO₃ from the Materials Project"]}, "opposite_growth": {"chemical_potentials_from_elements_at_0_K_eV": {"Se": -1.53, "Cd": 0.0}, "in_equilibrium_with": ["the phases into which the crystal would decompose, in its place", "elemental Cd", "solid CdSe from the Materials Project"], "adds_to_formation_energy_eV": 2.31}, "unpaired_electrons": {"+2": 0, "+1": 1}, "capture_of_a_carrier": {"charge_before": 1, "captures": "hole", "zero_phonon_line_eV": 0.46, "relaxation_energy_eV": 0.55, "mean_phonon_energy_meV": 18, "huang_rhys_factor": 30.7, "classical_barrier_to_nonradiative_capture_eV": 0.0, "emission_peak_if_radiative_eV": null, "emission_width_at_300_K_eV": null}}, "ground_state": {"method": "r²SCAN", "program": "our DFT code", "energy_above_hull_meV_per_atom": 84, "magnetic_order": "none"}, "notes_on_the_results": {"notes": ["Aligned by the mean electrostatic potential, HSE06's valence-band top lies 0.36 eV below r²SCAN's, and its conduction-band bottom 0.19 eV above r²SCAN's, whose gap is 0.28 eV with the supercell's settings. Unless it is said below, a deep level stays put while those edges move, so its depth changes by that edge's shift.", "The formation energies and levels are from single points in our DFT code with r²SCAN, at the same k-point, on the structures that VASP relaxed: the perfect cell's and the defect's at charges of +2, +1 and 0, and also as the trapped electron distorts it. The elements' energies are our DFT code's too, as the chemical potentials are. The structures, the spins, the orbitals that decide which states count, the band masses and the relaxation that follows a capture are VASP's. So are r²SCAN's own gap and band edges above.", "At the level (+2/+1) the electron is localised in an antibonding orbital around one Se (one with 1 O neighbour). Its energy is taken from the orbital that it fills, in the distorted cell with that orbital empty, since r²SCAN would spread it out, and moves with the conduction-band bottom from r²SCAN to HSE06. The level (+1/0) isn't given: a further electron may well be held like the one before it, but this method can't show how deeply. It isn't known whether the defect can turn negative.", "At a charge of +2, it has 2 O at 1.87 to 2.27 Å and 2 Se at 2.46 Å, where Cd had 2 O at 2.21 Å and 2 Se at 2.65 Å. At a charge of +1 the defect has the localised electron. 33% of its orbital is on one Se, with 36% in all on two more Se and 7% on one O nearby. The first Se's bond to O, of 1.87 Å, lengthens by 0.05 Å. Another bond of 2.45 Å, between two Se, lengthens by 0.49 Å.", "At a charge of 0 it or the atoms near it can rearrange, but the best such structure that was found misses being stable by 0.19 eV where it comes nearest: it has 1 O at 2.14 Å and 2 Se at 2.47 to 2.54 Å, where Cd had 2 O at 2.21 Å and 2 Se at 2.65 Å (of which 1 O is now 3.39 Å away), and lies 0.9 Å off the site.", "These energies put the crystal 84 meV per atom above its competing phases of other formulas, so it is taken as level with them, which narrows the chemical potentials' range or fixes them.", "At a charge of +1 the defect can capture a hole from the valence-band top, which frees 0.46 eV. The atoms then move, by 4.5 amu^½ Å in mass-weighted distance, and give 0.55 eV to phonons, which is more than that, so it gives off no light. Of that relaxation, 0.08 eV is the correction for the cell's size, mostly for the ions' polarisation beyond it. The motion and its forces are only those within the cell. By the forces that set off that motion, the phonons' mean energy is 18 meV, and so the Huang–Rhys factor is 31. The two states' parabolas cross 0.00 eV up, which is the classical barrier to capture without light. Any error in HSE06's gap passes into these energies. Stiff modes rule the phonons' mean energy, so the Huang–Rhys factor is a lower bound. In our tests in GaN, this method's emission peaks were 0.15 to 0.9 eV too low.", "These further numbers aren't settled. By r²SCAN's own states, at +2, +1 and 0, without the trapped one, (+1/0) lies 0.07 eV inside the conduction band.", "These numbers aren't settled, and are only for information. With the Fermi level at the valence-band top, the formation energy came out at 2.04 eV or less at a charge of 0. A bound isn't a run's energy, but that of the next charge with a weakly bound carrier added.", "O₂ is taken as no richer than at 1000 K and 1 bar, and all else is at 0 K. No growth is in equilibrium with so unstable a crystal. Its own atoms' chemical potentials are on average 0.08 eV higher than those that are used, and one element's may be many times that, which would shift the formation energies, but not the levels."]}, "run_times": {"this_property": ["Our DFT code, r²SCAN single point, 6 runs: from 8 s (8 atoms, 75 k-points) to 82 s (48 atoms, 1 k-point, spin-polarised, charged cell) on 4 vCPUs (Intel Xeon), summing to 3.8 min.", "Our DFT code, HSE06 single point (8 atoms, 5×5×5 k-mesh): 34 s on 16 vCPUs (AMD EPYC).", "Our DFT code, HSE06 single point with band energies (8 atoms, 5×5×5 k-mesh, bands at 3 k-points): 47 s on 16 vCPUs (AMD EPYC).", "Our DFT code, r²SCAN single point with band energies, 2 runs (8 atoms, 5×5×5 k-mesh): 7 s (bands at 4 k-points) and 14 s (bands at 16 k-points) on 4 vCPUs.", "Our DFT code, r²SCAN DFPT permittivity and Born charges with their ground state (8 atoms, 75 k-points): 7.1 min on 4 vCPUs (Intel Xeon 6975P-C).", "Our DFT code, r²SCAN DFPT Γ-point phonons with their ground state (8 atoms, 75 k-points): 57 min on 4 vCPUs (Intel Xeon Platinum 8375C).", "pydefect, finite-size charge corrections, 24 runs: 2 to 3 s each on 4 vCPUs, summing to 53 s.", "Its runs, timed or not, include those on the perfect crystal, and any on an element, but not those behind its hull of competing phases."]}}